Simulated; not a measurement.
{"formula": "RhVTe4", "space_group": "P2/m", "property": "band gap", "method": {"name": "HSE06, without phonons or spin–orbit coupling", "program": "dft", "known_error": "In our tests HSE06 left no gap in two magnets that are measured to have one of about 1 eV or more."}, "notes": ["The calculation keeps the crystal's symmetry, so it could miss a gap that needs orbitals or charges to order, or atoms to pair.", "The remaining notes are on the crystal's structure and ground state.", "r²SCAN+rVV10 can give a metal moments that are too large, or that the real one lacks, and can choose the wrong order."], "values": {"band_gap_eV": 0.0}, "structure": {"cell": {"a": 5.939, "b": 3.797, "c": 6.695, "beta": 90.59}, "sites": [["Rh", "1a", 0, 0, 0], ["V", "1f", 0, 0.5, 0.5], ["Te", "2m", 0.2619, 0, 0.328], ["Te", "2n", 0.2508, 0.5, 0.8402]], "relaxed_in": "r²SCAN+rVV10", "starting_structure": "a calculated one from the Alexandria database"}, "ground_state": {"method": "r²SCAN+rVV10", "program": "dft", "energy_above_hull_meV_per_atom": 116, "band_gap_eV": 0.0, "band_gap_with_spin_orbit_eV": 0.0, "magnetic_order": "antiferromagnetic"}, "notes_on_the_results": {"notes": ["The remaining notes are on the crystal's structure and ground state.", "Another structure of this formula, one built by analogy with a form of TaRhTe₄, in space group Pmn2_1, lies 57 meV per atom below the crystal."]}, "run_times": {"this_property": ["HSE06 single point with band energies (12 atoms, 48 k-points, bands at 4 k-points, spin-polarised): 68 s on 16 vCPUs (AMD EPYC).", "HSE06 single point with band energies (12 atoms, 48 k-points, bands at 4 k-points, spin-polarised): 3.2 min on 32 vCPUs (Intel Xeon).", "PBEsol+U single point, 4 runs (12 atoms, 8 k-points, spin-polarised): 8 to 19 s each on 4 vCPUs (Intel Xeon), summing to 56 s.", "PBEsol+U search for the lowest filling of the orbitals (12 atoms, 8 k-points, spin-polarised, light settings): 22 s on 4 vCPUs (Intel Xeon).", "Together these used 2.1 vCPU-hours."]}}